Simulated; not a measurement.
{"formula": "C4H8BNaO4", "space_group": "C2/c", "property": "Seebeck coefficient against doping and temperature", "of": {"carriers": "holes"}, "method": {"name": "Boltzmann equation at a constant relaxation time, on HSE06's bands with spin–orbit coupling, as our own script fitted them to its levels and r²SCAN's", "program": "The DFT code and BoltzTraP2 26.3.1", "known_error": "In our only tests with gaps over 1 eV in r²SCAN, on three oxides and TiCoSb, whose gaps reach 2.2 eV, it fell short of all 14 measured coefficients, typically by a third."}, "notes": ["BoltzTraP2 interpolated the bands from 164 k-points that symmetry leaves distinct, and misses further points near the edges by about 1 meV.", "Each mass is that of one parabolic band with as many holes and the same conductivity or Seebeck coefficient.", "While one sign of carrier conducts, the coefficient depends on how the relaxation time changes with energy, and not on its length. The second set of values has scattering in proportion to the density of states, which in doped crystals missed measurements by more, nearly always falling short, and sometimes had the wrong sign.", "The highest power factor is sought among the dopings of 10¹⁷ to 10²¹ per cm³ that give the coefficient the carriers' own sign, and leave the Fermi level within 0.5 eV of the gap.", "Doping only moves the Fermi level in the static crystal's bands, which is crude at 10²¹ per cm³. Phonon drag and polarons are left out, and whether the crystal can be so doped or so heated isn't calculated.", "The remaining notes are on the crystal's structure and ground state.", "The gap in r²SCAN+rVV10 is typically 20 to 30% too narrow, by our tests."], "caution": "Some of these results are doubtful; see the notes after them.", "structure": {"cell": {"a": 7.892, "b": 14.244, "c": 5.694, "beta": 104.48}, "sites": [["Na", "4e", 0, 0.0821, 0.25], ["H", "8f", 0.1009, 0.4041, 0.9444], ["H", "8f", 0.1439, 0.3209, 0.4002], ["H", "8f", 0.1512, 0.4722, 0.215], ["H", "8f", 0.1975, 0.2621, 0.1554], ["B", "4e", 0, 0.8806, 0.25], ["C", "8f", 0.1964, 0.4145, 0.1186], ["C", "8f", 0.2254, 0.3247, 0.2712], ["O", "8f", 0.0954, 0.1719, 0.603], ["O", "8f", 0.1366, 0.0633, 0.9192]], "relaxed_in": "r²SCAN+rVV10", "starting_structure": "a measured one from the Crystallography Open Database"}, "values": {"net_doping_per_cm3": [1e+18, 1e+19, 1e+20, 1e+21], "seebeck_coefficient_microvolt_per_K": {"300 K": [672, 474, 278, 96], "600 K": [732, 533, 335, 136], "900 K": [756, 557, 358, 156]}, "seebeck_coefficient_with_scattering_by_density_of_states_microvolt_per_K": {"300 K": [627, 429, 238, 78], "600 K": [704, 505, 308, 114], "900 K": [734, 536, 337, 137]}, "seebeck_coefficient_by_axis_microvolt_per_K": {"best conducting": {"300 K": [677, 479, 282, 99], "600 K": [736, 538, 339, 140], "900 K": [759, 561, 362, 160]}, "second": {"300 K": [673, 475, 279, 95], "600 K": [728, 529, 330, 128], "900 K": [749, 550, 351, 147]}, "third": {"300 K": [614, 416, 219, 45], "600 K": [685, 487, 289, 104], "900 K": [734, 535, 338, 150]}}, "conductivity_over_relaxation_time_1e18_per_ohm_m_s": {"300 K": [0.0078, 0.077, 0.77, 6.9], "600 K": [0.0065, 0.065, 0.64, 5.8], "900 K": [0.0052, 0.052, 0.52, 4.6]}, "conductivity_over_relaxation_time_by_axis_1e18_per_ohm_m_s": {"best conducting": {"300 K": [0.016, 0.16, 1.6, 15], "600 K": [0.014, 0.14, 1.4, 12], "900 K": [0.011, 0.11, 1.1, 10]}, "second": {"300 K": [0.006, 0.06, 0.59, 5.4], "600 K": [0.005, 0.05, 0.49, 4.3], "900 K": [0.0039, 0.039, 0.38, 3.3]}, "third": {"300 K": [0.0015, 0.015, 0.14, 0.69], "600 K": [0.00082, 0.0082, 0.078, 0.53], "900 K": [0.00056, 0.0056, 0.054, 0.43]}}, "fermi_level_below_the_valence_band_top_eV": {"300 K": [-0.14, -0.08, -0.02, 0.08], "600 K": [-0.33, -0.21, -0.09, 0.05], "900 K": [-0.54, -0.37, -0.18, 0.02]}, "conductivity_mass_in_electron_masses": {"300 K": [3.6, 3.6, 3.7, 4.1], "600 K": [4.3, 4.3, 4.4, 4.9], "900 K": [5.4, 5.4, 5.4, 6.1]}, "seebeck_mass_in_electron_masses": {"300 K": [4.0, 4.0, 4.0, 3.4], "600 K": [3.2, 3.2, 3.1, 2.7], "900 K": [2.5, 2.5, 2.5, 2.2]}, "highest_power_factor_over_relaxation_time_1e10_W_per_m_K2_s": {"300 K": 8.1, "600 K": 12, "900 K": 12}, "doping_at_that_power_factor_per_cm3": {"300 K": 4e+20, "600 K": 6e+20, "900 K": 7e+20}, "seebeck_coefficient_at_that_power_factor_microvolt_per_K": {"300 K": 162, "600 K": 186, "900 K": 194}, "gap_of_these_bands_eV": 6.17}, "ground_state": {"method": "r²SCAN+rVV10", "program": "dft", "energy_above_hull_meV_per_atom": 188, "magnetic_order": "none"}, "notes_on_the_results": {"notes": ["The bands are r²SCAN's, corrected by a fit to HSE06's own levels at 36 k-points. Near the edges the fit misses a point that is left out of it by about 1 meV, on average.", "The bands have a gap of 6.17 eV, against a gap of 5.02 eV in r²SCAN with spin–orbit coupling.", "Within 0.3 eV of their top, the valence bands have maxima at Γ (one valley) and at the zone-boundary point k = (0, 0, 0.5) (one valley, 0.29 eV lower). Here k is in the reciprocal axes of the conventional cell. Valleys with a barrier of under 15 meV between them count as one.", "The values without an axis are for grains of all orientations side by side. In so low a symmetry the axes are the conductivity's principal ones, which are found anew at each doping and temperature. It can conduct under 5% as well along the third as it does at best, so the coefficient there is of little use."]}, "run_times": {"this_property": ["r²SCAN single point (36 atoms, 36 k-points): 12 s on 4 vCPUs (AMD EPYC).", "r²SCAN single point (36 atoms, 135 k-points): 8 s on 16 vCPUs (AMD EPYC).", "r²SCAN single point with band energies (36 atoms, 36 k-points, bands at 72 k-points): 9 s on 16 vCPUs (AMD EPYC).", "r²SCAN single point with band energies (36 atoms, 36 k-points, bands at 5 k-points): 13 s on 4 vCPUs (AMD EPYC).", "r²SCAN+SOC single point with band energies, 5 runs (36 atoms, 36 k-points): from 16 s (bands at 6 k-points) to 58 s (bands at 46 k-points) on 16 vCPUs (Intel Xeon), summing to 3.4 min.", "Gaussian-process model of a hybrid's correction to the bands, 3 runs: 2 s each on 4 vCPUs (Intel Xeon), summing to 6 s.", "HSE06+SOC single point with band energies, 2 runs (36 atoms, 12 k-points, light settings): 3.1 min (bands at 12 k-points) and 3.9 min (bands at 18 k-points) on 16 vCPUs (Intel Xeon).", "BoltzTraP2, band interpolation and Boltzmann transport (36 atoms, 9 bands, 164 irreducible k-points): 4 s on 4 vCPUs (Intel Xeon).", "BoltzTraP2, band interpolation and search for valleys (36 atoms, 9 bands, 164 irreducible k-points): 2 s on 4 vCPUs (Intel Xeon).", "Together these used 2.9 vCPU-hours."]}}